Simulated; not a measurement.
{"formula": "Ta5B6", "space_group": "Cmmm", "property": "surface energy and work function", "of": {"face": "(0 0 1)", "terminations": ["Ta3B2, with Ta2B4 at 1.64 Å beneath it as cut", "Ta2B4, with Ta3B2 at 1.64 Å beneath it as cut"]}, "method": {"name": "r²SCAN on a slab", "program": "dft", "known_error": "In our r²SCAN tests, work functions were 0.2 eV too low on average and up to 0.7 (37 faces of 16 crystals), and five elements' mean surface energies within 21% of measurement; compounds' are untested."}, "notes": ["The surface stress is rough: in our test on one face of a metal, it went from 0.8 to 1.9 N/m with the mesh and the thickness.", "The cut breaks 50.5 Ta–B (2.36 to 2.49 Å) and 25.3 Ta–Ta (2.91 to 3.29 Å) bonds per nm², for the two new faces together.", "The slab's two sides differ, so its energy and stress are their means, and any pair of numbers is in the order of the terminations.", "The slab is bare and stoichiometric. A learned potential (PET-OMat) chose its cut and starting positions, from which r²SCAN relaxed it, with its middle held. A reconstruction may have been missed, and no other thickness was tried.", "The values leave out spin–orbit coupling."], "values": {"mean_surface_energy_J_per_m2": 4.06, "work_function_eV": [4.41, 4.58], "mean_tensile_surface_stress_averaged_over_directions_N_per_m": 2.4, "outer_atoms_move_out_from_slab_middle_A": [{"Ta": -0.1, "B": -0.09}, {"Ta": -0.08, "B": {"least": -0.13, "greatest": 0.01}}]}, "structure": {"cell": {"a": 3.144, "b": 22.656, "c": 3.286}, "sites": [["Ta", "2a", 0, 0, 0], ["Ta", "4i", 0, 0.3857, 0], ["Ta", "4j", 0, 0.1944, 0.5], ["B", "4i", 0, 0.2733, 0], ["B", "4j", 0, 0.0825, 0.5], ["B", "4j", 0, 0.4604, 0.5]], "relaxed_in": "r²SCAN", "starting_structure": "a measured one from the Crystallography Open Database", "slab": {"atoms": 44, "thickness_A": 13.1, "surface_cell": {"a": 3.14, "b": 11.44, "gamma": 97.9}}}, "ground_state": {"method": "r²SCAN", "program": "dft", "energy_above_hull_meV_per_atom": 0, "magnetic_order": "none"}, "run_times": {"this_property": ["The learned potential PET-OMat, screening and relaxations of candidate slabs, 3 runs (at most 112 atoms): from 43 s (1 face) to 6.0 min (15 faces) on 16 vCPUs (AMD EPYC), summing to 8.2 min.", "r²SCAN relaxation in a fixed cell, 3 runs (cell with vacuum): from 14 s (11 atoms, 132 k-points, 6 steps) to 14 min (55 atoms, 32 k-points, 7 steps) on 16 vCPUs, summing to 18 min.", "r²SCAN single point, 5 runs: from 10 s (11 atoms, 1,836 k-points) to 89 s (44 atoms, 90 k-points, cell with vacuum) on 16 vCPUs (AMD EPYC), summing to 3.3 min.", "r²SCAN single point (11 atoms, 306 k-points, cell with vacuum): 23 s on 4 vCPUs (AMD EPYC).", "Together these used 7.8 vCPU-hours.", "These runs were for 3 cuts of its faces together."]}}